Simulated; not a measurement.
{"formula": "Ta2Nb3O12", "space_group": "Pbcn", "property": "electric field gradients and quadrupole couplings", "method": {"name": "r²SCAN", "program": "dft", "known_error": "In our tests on 74 crystals, none a known magnet or with a U, 83 quadrupole couplings lay typically 10% from the measured ones, but small ones can be far off, and in four salts with nearly degenerate d orbitals Fe's Mössbauer splittings were mostly 1.6 to 3 times too large."}, "notes": ["The gradients are for atoms at rest. Vzz is the tensor's principal value of largest size. A coupling is the size of eQVzz/h, for the isotope's tabulated quadrupole moment Q (Stone, IAEA, INDC(NDS)-0833, 2021). A site's number counts its element's sites in the structure's order.", "Spin–orbit coupling is left out, which can move the gradients at and beside Ta. In our tests it moved some heavy elements' by next to nothing, and Bi's in Bi₂Se₃ by over half.", "The gradients are those of the magnetic state, whose order, uneven filling of the orbitals or slight distortion can give a site a gradient or an asymmetry that the structure's symmetry forbids. Where it makes a site's atoms differ, the largest is given. An NQR line leaves out the hyperfine field of that order, which would split it.", "The remaining notes are on the crystal's structure and ground state.", "Without a U, r²SCAN can turn an insulating oxide or halide with moments into a metal.", "r²SCAN can give a metal moments that are too large, or that the real one lacks, and can choose the wrong order."], "caution": "Some of these results are doubtful; see the notes after them.", "values": {"sites": {"Ta": {"Vzz_1e21_V_per_m2": 3.86, "asymmetry": 0.32, "isotope": "181Ta", "quadrupole_coupling_size_MHz": 296, "highest_NQR_line_MHz": 62.7}, "Nb1": {"Vzz_1e21_V_per_m2": 1.78, "asymmetry": 0.21, "Vzz_axis": "at 41° to its shortest bond (to O)", "isotope": "93Nb", "quadrupole_coupling_size_MHz": 13.8, "highest_NQR_line_MHz": 2.29}, "Nb2": {"Vzz_1e21_V_per_m2": 2.55, "asymmetry": 0.56, "Vzz_axis": "at 27° to its shortest bond (to O)", "isotope": "93Nb", "quadrupole_coupling_size_MHz": 19.7, "highest_NQR_line_MHz": 3.2}, "O1": {"Vzz_1e21_V_per_m2": 2.43, "asymmetry": 0.11, "isotope": "17O", "quadrupole_coupling_size_MHz": 1.5, "highest_NQR_line_MHz": 0.449}, "O2": {"Vzz_1e21_V_per_m2": 2.39, "asymmetry": 0.14, "isotope": "17O", "quadrupole_coupling_size_MHz": 1.48, "highest_NQR_line_MHz": 0.441}, "O3": {"Vzz_1e21_V_per_m2": 2.22, "asymmetry": 0.17, "isotope": "17O", "quadrupole_coupling_size_MHz": 1.38, "highest_NQR_line_MHz": 0.41}, "O4": {"Vzz_1e21_V_per_m2": 2.27, "asymmetry": 0.18, "isotope": "17O", "quadrupole_coupling_size_MHz": 1.4, "highest_NQR_line_MHz": 0.419}, "O5": {"Vzz_1e21_V_per_m2": 2.1, "asymmetry": 0.25, "isotope": "17O", "quadrupole_coupling_size_MHz": 1.3, "highest_NQR_line_MHz": 0.385}, "O6": {"Vzz_1e21_V_per_m2": 2.21, "asymmetry": 0.05, "isotope": "17O", "quadrupole_coupling_size_MHz": 1.37, "highest_NQR_line_MHz": 0.409}}}, "structure": {"cell": {"a": 13.41, "b": 9.568, "c": 9.656}, "sites": [["Ta", "8d", 0.1184, 0.2492, 0.0316], ["Nb", "4c", 0, 0.9738, 0.25], ["Nb", "8d", 0.1431, 0.3906, 0.3866], ["O", "8d", 0.0233, 0.313, 0.4374], ["O", "8d", 0.0693, 0.138, 0.8735], ["O", "8d", 0.0888, 0.0872, 0.1558], ["O", "8d", 0.1377, 0.4183, 0.918], ["O", "8d", 0.1604, 0.3547, 0.1996], ["O", "8d", 0.2459, 0.3136, 0.492]], "relaxed_in": "r²SCAN", "starting_structure": "a calculated one from the Alexandria database"}, "ground_state": {"method": "r²SCAN", "program": "dft", "energy_above_hull_meV_per_atom": 98, "magnetic_order": "ferromagnetic", "kind_of_order_is_decided_in_this_method": false}, "notes_on_the_results": {"notes": ["By Löwdin's projections, Nb1's d orbitals hold 3.09 electrons, and dxy + dx²−y² − (dxz + dyz)/2 − dz² is +0.05, with z along the axis of Vzz; Nb2's d orbitals hold 3.09 electrons, and dxy + dx²−y² − (dxz + dyz)/2 − dz² is +0.03, with z along the axis of Vzz. These counts move charge from anions to cations, so they compare only between sites with like neighbours, and to about 0.03 electron. A positive imbalance makes Vzz more positive, but uneven p orbitals, which aren't counted, often outweigh it.", "At Ta, O1, O2, O3, O4, O5 and O6, a coarser mesh of k-points may change the gradient by up to a quarter, or by 0.04 × 10²¹ V/m² where it is small.", "The remaining notes are on the crystal's structure and ground state.", "The magnetic order is undecided, since the lowest states are too close to rank with confidence.", "The ground state's Fermi level lies about 0.4 eV above a gap of about 3.7 eV, with 4 electrons between them for every 68 atoms."]}, "run_times": {"this_property": ["r²SCAN single point with electric field gradients, 2 runs (68 atoms, spin-polarised): 2.7 min (54 k-points) and 6.9 min (96 k-points) on 16 vCPUs (Intel Xeon).", "r²SCAN single point (68 atoms, 72 k-points, spin-polarised): 5.1 min on 16 vCPUs (Intel Xeon).", "Together these used 3.9 vCPU-hours."]}}